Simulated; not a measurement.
{"formula": "Mg8Cu2Al4Si7", "space_group": "Pm", "property": "relaxed structure and formation energy", "method": {"name": "r²SCAN", "program": "dft", "known_error": "On alloys and other crystals with few anions or none in our tests, it missed measured formation enthalpies by 0.05 eV per atom and volumes by 1.5% on average. Its competing phases and elements may have used any of our builds. Put on one zero, their energies agreed within 0.13 meV per atom in nine of ten, but about one magnetic run in fifty ended in another state."}, "notes": ["A learned potential took the relaxation's first steps, and DFT finished it. No distortion of lower symmetry was looked for, except any that an order of spins or orbitals brings, so the crystal may be unstable against one.", "The hull is built from a list of measured and predicted phases of these elements, in the same method. Most of those were relaxed by a learned potential and then loosely by DFT, which in a few left the potential's cell as it was.", "In our tests the cohesive energies of 22 transition metals missed by 0.4 eV per atom on average, and a compound carries its elements' errors in proportion.", "The states at the Fermi level are averaged over about 0.1 eV.", "A label such as Mg1 counts that element's sites, in the structure's order.", "The formation energy is relative to hcp Mg, fcc Cu, fcc Al and diamond Si.", "Our list of phases has no other structure of this formula, so none was compared.", "The relaxed crystal is itself among the listed phases, one from the Materials Project."], "values": {"formation_energy_eV_per_atom": -0.042, "energy_above_hull_meV_per_atom": 135, "cohesive_energy_eV_per_atom": 3.3, "band_gap_eV": 0.0, "states_at_fermi_level_per_eV_per_atom": 0.22, "unenhanced_sommerfeld_coefficient_mJ_per_K2_per_mol_of_atoms": 0.53, "density_g_per_cm3": 2.8, "volume_Å3_per_atom": 17.67, "magnetic_order": "none", "dimensions_of_bonding": 3, "is_polar": true, "nearest_neighbours_Å": {"Cu–Si": 2.31, "Al–Si": 2.49, "Mg–Si": 2.61, "Mg–Cu": 2.68}, "neighbours": {"Mg1": "5 Si (1 at 2.79, 2 at 2.81 and 2 at 2.90 Å), 4 Mg (2 at 3.10 and 2 at 3.13 Å) and 2 Al at 3.28 Å", "Mg2 and Mg6": "2 Cu at 2.68 Å, 5 Si at 2.70 to 3.04 Å and 4 Mg at 3.05 to 3.15 Å", "Mg3 and Mg4": "5 Si at 2.67 to 2.88 Å, 2 Mg at 3.05 to 3.15 Å and 4 Al at 3.04 to 3.34 Å", "Mg5": "5 Si (1 at 2.62, 2 at 2.84 and 2 at 2.97 Å), 2 Cu at 2.68 Å, 2 Mg at 3.05 and 3.09 Å and 2 Al at 3.16 Å", "Mg7 and Mg8": "4 Si at 2.61 to 2.68 Å, 1 Al at 3.04 to 3.07 Å and 6 Mg at 3.05 to 3.15 Å", "Cu1": "3 Si (1 at 2.31, 1 at 2.32 and 1 at 2.33 Å) and 6 Al (2 at 2.65, 2 at 2.66 and 2 at 2.85 Å)", "Cu2": "3 Si (2 at 2.36 and 1 at 2.37 Å) and 6 Mg at 2.68 Å", "Al1": "5 Si (1 at 2.58, 2 at 2.76 and 2 at 3.07 Å), 2 Cu at 2.65 Å, 3 Al (1 at 3.15, 1 at 3.17 and 1 at 3.18 Å) and 2 Mg at 3.34 Å", "Al2": "4 Si (1 at 2.49, 2 at 2.53 and 1 at 2.55 Å), 6 Mg (2 at 3.04, 2 at 3.13 and 2 at 3.16 Å) and 1 Al at 3.15 Å", "Al3": "5 Si (1 at 2.64, 2 at 2.67 and 2 at 3.07 Å), 2 Cu at 2.85 Å, 3 Mg (1 at 3.07 and 2 at 3.26 Å) and 2 Al at 3.13 and 3.17 Å", "Al4": "3 Si (1 at 2.57 and 2 at 2.65 Å), 2 Cu at 2.66 Å, 3 Mg (1 at 3.04 and 2 at 3.28 Å) and 2 Al at 3.13 and 3.18 Å", "Si1 and Si3": "1 Cu at 2.32 to 2.33 Å, 4 Mg at 2.63 to 2.79 Å and 4 Al (2 at 2.65 to 2.67 and 2 at 3.07 Å)", "Si2": "1 Cu at 2.31 Å, 4 Al (2 at 2.53 and 2 at 2.76 Å) and 2 Mg at 2.62 and 2.67 Å", "Si4 and Si7": "1 Cu at 2.36 to 2.37 Å, 1 Al at 2.57 to 2.58 Å and 7 Mg at 2.67 to 3.04 Å", "Si5": "1 Al at 2.49 Å and 8 Mg at 2.61 to 2.90 Å", "Si6": "1 Cu at 2.36 Å, 2 Al at 2.55 and 2.64 Å and 6 Mg (2 at 2.80, 2 at 2.84 and 2 at 2.97 Å)"}, "shortest_distances_of_other_pairs_Å": {"Si–Si": 3.8}, "lowest_mixture_of_other_formulas": [{"formula": "Mg2Si", "space_group": "Fm-3m", "share_of_atoms": 0.571, "formation_energy_eV_per_atom": -0.204, "structure_is_from": "the Materials Project"}, {"formula": "CuAl2", "space_group": "Fm-3m", "share_of_atoms": 0.286, "formation_energy_eV_per_atom": -0.211, "structure_is_from": "the Materials Project"}, {"formula": "Si", "share_of_atoms": 0.143}], "energy_above_that_mixture_meV_per_atom": 135}, "structure": {"cell": {"a": 10.311, "b": 4.012, "c": 10.34, "beta": 119.82}, "sites": [["Mg", "1a", 0, 0, 0], ["Mg", "1a", 0.0552, 0, 0.6821], ["Mg", "1a", 0.1911, 0, 0.3949], ["Mg", "1a", 0.402, 0, 0.2026], ["Mg", "1a", 0.7169, 0, 0.5762], ["Mg", "1a", 0.8208, 0, 0.3464], ["Mg", "1b", 0.1978, 0.5, 0.9466], ["Mg", "1b", 0.9483, 0.5, 0.2025], ["Cu", "1a", 0.531, 0, 0.8494], ["Cu", "1b", 0.8661, 0.5, 0.5364], ["Al", "1b", 0.3553, 0.5, 0.6926], ["Al", "1b", 0.4441, 0.5, 0.4417], ["Al", "1b", 0.5323, 0.5, 0.0461], ["Al", "1b", 0.7111, 0.5, 0.8746], ["Si", "1a", 0.3422, 0, 0.91], ["Si", "1a", 0.4788, 0, 0.6052], ["Si", "1a", 0.766, 0, 0.0626], ["Si", "1b", 0.0738, 0.5, 0.499], ["Si", "1b", 0.2035, 0.5, 0.2019], ["Si", "1b", 0.6191, 0.5, 0.3334], ["Si", "1b", 0.8992, 0.5, 0.7802]], "relaxed_in": "r²SCAN", "before_relaxation": {"source": "a calculated one from the Alexandria database", "space_group": "Pm", "cell": {"a": 10.409, "b": 3.962, "c": 10.513, "beta": 119.64}, "sites": [["Mg", "1a", 0, 0, 0], ["Mg", "1a", 0.0611, 0, 0.6805], ["Mg", "1a", 0.1917, 0, 0.3968], ["Mg", "1a", 0.4056, 0, 0.2], ["Mg", "1a", 0.7171, 0, 0.5803], ["Mg", "1a", 0.8179, 0, 0.3433], ["Mg", "1b", 0.2023, 0.5, 0.9465], ["Mg", "1b", 0.9488, 0.5, 0.1998], ["Cu", "1a", 0.5344, 0, 0.8449], ["Cu", "1b", 0.8662, 0.5, 0.5371], ["Al", "1b", 0.3423, 0.5, 0.6989], ["Al", "1b", 0.444, 0.5, 0.4427], ["Al", "1b", 0.5505, 0.5, 0.0595], ["Al", "1b", 0.7149, 0.5, 0.8693], ["Si", "1a", 0.3484, 0, 0.9074], ["Si", "1a", 0.4756, 0, 0.6039], ["Si", "1a", 0.7623, 0, 0.0601], ["Si", "1b", 0.0688, 0.5, 0.4924], ["Si", "1b", 0.2059, 0.5, 0.2009], ["Si", "1b", 0.6192, 0.5, 0.3378], ["Si", "1b", 0.9044, 0.5, 0.7808]]}}, "notes_on_the_results": {"notes": ["No moments survive from a start with parallel spins."]}, "run_times": {"relaxation_and_ground_state": ["The learned potential PET-MAD, first guess at the structure, which DFT may not use (21 atoms): 10 s on 4 vCPUs (AMD EPYC).", "r²SCAN single point (21 atoms, 32 k-points, spin-polarised): 21 s on 4 vCPUs (AMD EPYC).", "r²SCAN single point, 3 runs (21 atoms): from 17 s (96 k-points, light settings) to 33 s (240 k-points) on 16 vCPUs (Intel Xeon), summing to 74 s.", "r²SCAN relaxation, 2 runs (21 atoms): 31 s (240 k-points, 4 steps) and 61 s (120 k-points, 6 steps) on 16 vCPUs.", "r²SCAN single point with band energies (21 atoms, 128 k-points, bands at 194 k-points): 63 s on 16 vCPUs (Intel Xeon).", "Together these used 63 vCPU-minutes."]}}